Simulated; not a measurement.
{"formula": "Dy3CuGeSe7", "space_group": "P6_3", "property": "point defect", "of": {"defect": "Dy on Cu's site"}, "method": {"name": "HSE06 supercell at one k-point, with the atoms held where r²SCAN left them after a search in PBEsol, and corrected for its size, with the 4f electrons of Dy held in the core, as many as Dy³⁺ has", "program": "VASP 6.6.1, with our DFT code for the band gap and the permittivities, and pydefect 0.10.1 for the correction", "known_error": "This sort of defect wasn't checked systematically, but donors' levels deeper than 0.1 eV were 0.3 eV from measured ones on average, and anion vacancies' 0.5 eV; any level at which the 4f shell of Dy gains or loses an electron is missing, and so is any charge that needs one."}, "notes": ["Charges from +2 to 0 were calculated, in a supercell of 48 atoms whose images lie 10.2 Å apart. There, at one mean-value k-point, away from Γ, VASP relaxed ten defect structures with PBEsol, and then, with r²SCAN, the best at each charge that the defect held. A relaxation stops, often at its first step in the second functional, once it is predicted to gain under 4 meV more in the first or 8 meV in the second, and that gain is counted. One that runs out of steps may have up to 50 meV left. The size correction (after Kumagai and Oba) uses a static permittivity of 16.3 to 16.6 by axis.", "Only the nearest neighbours are listed, so longer bonds may be left out.", "The remaining notes are on the crystal's structure and ground state.", "Dy is calculated as trivalent, with its 4f electrons held in the core, so their moment and levels are left out. Its PAW file is pslibrary's, regenerated with an added f projector that was set by agreement with VASP.", "r²SCAN puts Cu's and Ag's filled d levels too high, so such a compound's gap is typically 0.6 to 1.1 eV too narrow, and can close."], "caution": "Some of these results are doubtful; see the notes after them.", "structure": {"cell": {"a": 10.234, "c": 6.168}, "sites": [["Dy", "6c", 0.1411, 0.3574, 0], ["Cu", "2a", 0, 0, 0.4271], ["Ge", "2b", "1/3", "2/3", 0.5832], ["Se", "2b", "1/3", "2/3", 0.2031], ["Se", "6c", 0.0931, 0.5719, 0.746], ["Se", "6c", 0.107, 0.262, 0.4485]], "relaxed_in": "r²SCAN", "starting_structure": "a measured one from the Crystallography Open Database"}, "values": {"host_band_gap_eV": 2.04, "stable_charges": null, "transition_levels": [{"charges": "+2/0", "above_valence_band_eV": null, "below_conduction_band_eV": null}]}, "ground_state": {"method": "r²SCAN", "program": "our DFT code", "energy_above_hull_meV_per_atom": 7, "magnetic_order_without_4f_moments": "none"}, "notes_on_the_results": {"notes": ["VASP then ran HSE06 on two of the defect's structures and on the perfect cell, with the atoms held. Those are the states that were stable in r²SCAN or might become so, and the hybrid hasn't tested any other charge. The valence-band top is the perfect cell's highest level, moved by r²SCAN's step from its k-point to the true top, and the gap of 2.0 eV is HSE06's by our DFT code. The 4f electrons of Dy are held in the core, so any band edge, level or trapping that they would bring is left out.", "A carrier is widely spread in the hybrid. In so small a cell its exchange with itself and the size correction then make its level too deep, so that isn't settled.", "As the Fermi level rises through the gap, the defect's charge seems to go from +2 to 0. (+2/0) isn't settled, and came out 1.76 eV above the valence-band top and 0.28 eV below the conduction-band bottom. It takes more than one electron at once (negative U), and there the charge +1 lies 0.18 eV higher by a hydrogen-like estimate. No negative state was found to be stable in the gap.", "Counting from the valence-band top, the study from r²SCAN's energies, in the same gap, has (+2/0) at 1.84 eV.", "At a charge of +2, it has 6 Se at 2.72 to 2.89 Å and 1 Cu at 2.80 Å, where Cu had 3 Se at 2.34 Å, and lies 1.2 Å off the site, and one Cu atom has moved 0.9 Å away from the defect's site. At a charge of 0, it has 6 Se at 2.72 to 2.88 Å and 1 Cu at 2.80 Å, where Cu had 3 Se at 2.34 Å, and lies 1.2 Å off the site, and one Cu atom has moved 1.0 Å away from the defect's site.", "At a charge of 0 a carrier has a wide orbital, which in so small a cell gains up to 0.12 eV too much by exchange with itself, so it may be bound that much less.", "No run was made at a negative charge, since the search stops where PBEsol shows no level of the defect's own for more electrons, so such a state isn't ruled out."]}, "run_times": {"this_property": ["Our DFT code, r²SCAN single point (24 atoms, 36 k-points): 47 s on 4 vCPUs (AMD EPYC).", "Our DFT code, HSE06 single point with band energies (24 atoms, 45 k-points, bands at 2 k-points): 5.0 min on 32 vCPUs (AMD EPYC).", "Our DFT code, r²SCAN single point with band energies (24 atoms, 45 k-points, bands at 4 k-points): 56 s on 4 vCPUs (AMD EPYC).", "Our DFT code, r²SCAN DFPT Γ-point phonons, permittivity and Born charges with their ground state (24 atoms, 45 k-points, 288-point k-mesh for the field's response in a reduced basis): 59 min on 16 vCPUs (AMD EPYC).", "pydefect, finite-size charge corrections, 7 runs: 2 to 3 s each on 4 vCPUs, summing to 15 s.", "Its runs, timed or not, include those on the perfect crystal, and the semilocal search for the defect's structures."]}}